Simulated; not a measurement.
{"formula": "Ge3Si13", "space_group": "P1", "property": "point defect", "of": {"defect": "Sb on Ge's site", "site": ["Ge", "1a", 0.5001, 0.8155, 0.062]}, "method": {"name": "HSE06 supercell at one k-point, with the atoms held where r²SCAN left them after a search in PBEsol, and corrected for its size", "program": "VASP 6.6.1, with our DFT code for the band gap and the permittivities, and pydefect 0.10.1 for the correction"}, "notes": ["Only the nearest neighbours are listed, so longer bonds may be left out.", "A shallow level's depth isn't the hybrid's own, since the model takes its mass and permittivity from the study in r²SCAN."], "caution": "Some of these results are doubtful; see the notes after them.", "values": {"host_band_gap_eV": 1.1, "stable_charges": [1, 0], "further_charges_may_be_stable": true, "transition_levels": [{"charges": "+1/0", "above_valence_band_eV": 1.08, "below_conduction_band_eV": 0.03, "kind": "shallow donor"}]}, "structure": {"cell": {"a": 6.714, "b": 10.254, "c": 10.255, "alpha": 81.78, "beta": 70.9, "gamma": 83.74}, "sites": [["Ge", "1a", 0, 0, 0], ["Ge", "1a", 0.0008, 0.3736, 0.8759], ["Ge", "1a", 0.3724, 0.6059, 0.046], ["Ge", "1a", 0.5001, 0.8155, 0.062], ["Ge", "1a", 0.8728, 0.6735, 0.3581], ["Ge", "1a", 0.8739, 0.5506, 0.7305], ["Si", "1a", 0.0004, 0.2499, 0.2506], ["Si", "1a", -0.0003, 0.8787, 0.3754], ["Si", "1a", 0.0002, 0.755, 0.7478], ["Si", "1a", 0.0025, 0.498, 0.4966], ["Si", "1a", 0.3723, 0.8614, 0.2995], ["Si", "1a", 0.3725, 0.7369, 0.6708], ["Si", "1a", 0.3736, 0.1109, 0.5464], ["Si", "1a", 0.3746, 0.2329, 0.1717], ["Si", "1a", 0.3747, 0.4839, 0.4215], ["Si", "1a", 0.378, 0.9884, 0.9176], ["Si", "1a", 0.3794, 0.3597, 0.7941], ["Si", "1a", 0.4931, 0.6882, 0.4384], ["Si", "1a", 0.4962, 0.5636, 0.8082], ["Si", "1a", 0.499, 0.0631, 0.3134], ["Si", "1a", 0.5004, 0.1896, 0.9363], ["Si", "1a", 0.5008, 0.3127, 0.5613], ["Si", "1a", 0.5001, 0.4338, 0.1894], ["Si", "1a", 0.5002, 0.9393, 0.6854], ["Si", "1a", 0.8718, 0.1713, 0.857], ["Si", "1a", 0.8725, 0.0487, 0.2369], ["Si", "1a", 0.8722, 0.4203, 0.1126], ["Si", "1a", 0.8748, 0.2968, 0.4835], ["Si", "1a", 0.8739, 0.9249, 0.6084], ["Si", "1a", 0.8776, 0.7947, 0.982], ["Si", "1a", 0.9948, 0.6234, 0.1228], ["Si", "1a", 0.9994, 0.1264, 0.6239]], "relaxed_in": "r²SCAN", "starting_structure": "a calculated one from the Open Quantum Materials Database"}, "ground_state": {"method": "r²SCAN", "program": "our DFT code", "energy_above_hull_meV_per_atom": 5, "magnetic_order": "none"}, "notes_on_the_results": {"notes": ["Charges from +1 to −1 were calculated, in a supercell of 64 atoms whose images lie 10.3 Å apart. There, at one mean-value k-point, away from Γ, VASP relaxed twelve defect structures with PBEsol, and then, with r²SCAN, the best at each charge that the defect held. A relaxation stops, often at its first step in the second functional, once it is predicted to gain under 4 meV more in the first or 8 meV in the second, and that gain is counted. One that runs out of steps may have up to 50 meV left. The size correction (after Kumagai and Oba) uses a static permittivity of 12.2. Of three sites it is on the one that is lowest at a charge of +1, by 0.01 and 0.03 eV in PBEsol. Its other charges were started only there, and on another site its levels may differ. Of the six sites that Ge has, only three were calculated.", "VASP then ran HSE06 on two of the defect's structures and on the perfect cell, with the atoms held. Those are the states that were stable in r²SCAN or might become so, and the hybrid hasn't tested any other charge. The valence-band top is the perfect cell's highest level, moved by r²SCAN's step from its k-point to the true top, and the gap of 1.1 eV is HSE06's by our DFT code.", "As the Fermi level rises through the gap, the defect's charge goes from +1 to 0. (+1/0) is shallow: no deeper state of its electron was found, and a hydrogen-like model with a calculated band mass of 0.28 free-electron masses binds it by roughly 0.026 eV. No negative state was found to be stable in the gap.", "Counting from the valence-band top, the study from r²SCAN's energies, in the same gap, has (+1/0) shallow, about 0.026 eV from the conduction-band bottom by a hydrogen-like model.", "At a charge of +1, it has 3 Si at 2.56 Å and 1 Ge at 2.62 Å, where Ge had 3 Si at 2.40 Å and 1 Ge at 2.45 Å.", "In HSE06 some of the charge is in a band at a charge of 0, so that state is left out.", "At a charge of −1 the extra electrons spread widely from each of the search's usual starting structures that settled in PBEsol, whose conduction band lies too low. So four distorted starting structures were relaxed again at a k-point where that band lies 0.25 eV higher. None gave a settled structure with those electrons localised in the gap. A DX centre isn't ruled out.", "These further numbers aren't settled. A state at a charge of 0 isn't counted, since some of the charge is in a band. If it is counted, then by HSE06's own states, at +1 and 0, (+1/0) lies 0.02 eV inside the conduction band. The energy of so spread an electron depends on the cell. At its one k-point, the perfect crystal's lowest empty level lies 0.38 eV above the conduction-band bottom, and the electron gains up to 0.10 eV by exchange with itself.", "The remaining notes are on the crystal's structure and ground state.", "At its size, the gap in r²SCAN is typically 20 to 40% too narrow, by our tests, and can be under half the real one."], "on_the_method": {"known_error": "Twenty donors' levels were 0.13 eV from measured ones on average, but the eight deeper than 0.1 eV were 0.3 off and the worst 1.2."}}, "run_times": {"this_property": ["Our DFT code, r²SCAN single point (32 atoms, 18 k-points): 2.0 min on 4 vCPUs (AMD EPYC 7R43).", "Our DFT code, HSE06 single point with band energies (32 atoms, 18 k-points, bands at 7 k-points): 9.7 min on 32 vCPUs (AMD EPYC).", "Our DFT code, r²SCAN single point with band energies (32 atoms, 40 k-points, bands at 4 k-points): 44 s on 4 vCPUs (AMD EPYC 9R45).", "Our DFT code, r²SCAN DFPT Γ-point phonons, permittivity and Born charges with their ground state (32 atoms, 40 k-points, 105-point k-mesh for the density and further k-points of its own for the field's response): 8.2 min on 16 vCPUs (AMD EPYC).", "pydefect, finite-size charge corrections, 12 runs: 2 s each on 4 vCPUs, summing to 24 s.", "Its runs, timed or not, include those on the perfect crystal, and the semilocal search for the defect's structures."]}}